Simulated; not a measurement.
{"step": "CH3NC(CH3)O* → CH3C(O)NCH2* + H*", "face": "Rh(111)", "about": "Part of a network of reactions for the thermal atomic layer deposition of Rh on itself. The slab was cut from the crystal at rev-vdW-DF2's lattice (a = 3.811 Å), and is 6.6 Å thick, with its lowest 50% of atoms held. In rev-vdW-DF2's tests of this slab with Cl, CO and an adatom, a finer k-mesh than the energies' moved an energy of adsorption by up to 0.01 eV (0.6%), a wider cell (where the site was the same) by 0.04 eV (2.1%), and more held layers by 0.06 eV (3.0%), where the percentages are of those energies' mean size. The clean slab has no moment in rev-vdW-DF2, but r²SCAN+rVV10 has a magnetic state that is 3 meV an atom lower, which isn't used.", "method": "Plane-wave PAW DFT in our DFT code. rev-vdW-DF2 made the structures and vibrations, from starts that learned potentials proposed, and r²SCAN+rVV10, optB88-vdW and RPBE are single points on those structures. optB88-vdW is close kin to rev-vdW-DF2, so their agreement shows little, and RPBE has no dispersion, so it binds large fragments too weakly. A star marks what is adsorbed. Each fragment is alone in its cell on a clean face, where a film that grows is crowded and rough. Energies are electronic, with no zero-point energy unless they say so. The slab is Rh64, with its lowest 32 atoms held, in a cell of 1.01 nm² by 25 Å, with a dipole correction. Its k-mesh is 2×2 shifted for structures and 3×3 shifted for energies, which are extrapolated from a Gaussian smearing of 0.2 eV. Each energy had a search for lower electronic states. rev-vdW-DF2's also tested for a magnet, and the other methods have spin only where it found one. Wavenumbers are with the slab held still, so by the reduced mass the stretch of a bond to one of its atoms is too low, by up to about half where that atom is much the lighter. Reactants and products are each at their lowest found, and apart, from runs that aren't among those timed here. Atoms count as bonded within 1.22 times the sum of their covalent radii plus 0.1 Å, and hollows of different stacking aren't told apart.", "search": "The learned potential PET-MAD began 18 scans and 40 guesses with the bonds half made, and refined the lowest, which it also tried at 24 other places. Another learned potential climbed from 32 copies of the lowest tops. DFT tried 2 of the lowest paths, and a lower one may exist. Moves between sites and conformers are taken to be faster than the step. One calculator jumped between all these structures, which is the likely cause of any warning on its trajectory's energy.", "known_errors": ["Against 15 barriers of small molecules on Ru, Rh, Ir and NiAl, derived from measurements (three are those of functionals that match molecular beams, one of them RPBE), the mean absolute error was 0.41 eV (46% of the mean size) in rev-vdW-DF2, 0.50 (55%) in r²SCAN+rVV10, 0.35 (39%) in optB88-vdW and 0.16 (18%) in RPBE. On average rev-vdW-DF2 put the 7 from the gas 0.56 eV (77%) too low, the 5 splittings on the surface 0.29 eV (31%) too low and the 3 recombinations 0.28 eV (22%) too high. In rev-vdW-DF2, 29 differences between them of over 0.2 eV (0.87 on average) were 58% off, and 86% had the right sign. So rev-vdW-DF2 missed our pass mark (0.2 eV and 25%, with differences under 50% off and 85% right in sign). RPBE met it. Trends between faces are barely tested. No measured case had a halogen, a precursor or a large ligand, or was on Mo or a silicide.", "A random 162 steps were searched again on PET-MAD alone, about three times as hard and from another seed. In rev-vdW-DF2 its top was over 0.1 eV lower (about 14% of a typical barrier) in 24, and that much higher in 11. Only 10 of the lower ones were converged saddles that lead to the products, and those were at most 0.5 eV lower.", "As a test of the program alone, VASP made r²SCAN+rVV10 single points on the same structures for 1099 steps of smaller fragments without spin. Its barriers differed from our DFT code's by a mean 0.004 eV (0.6% of their mean size), and by at most 0.03."], "outcome": "The top is a saddle that was converged on DFT's forces, with a negative curvature along its mode. DFT relaxations from its two sides gave the structures before and after it. Those could stop at 0.05 eV/Å, so either may be a shelf and no true minimum.", "top_above_the_reactants_eV": {"rev-vdW-DF2": 0.64, "r²SCAN+rVV10": 0.59, "optB88-vdW": 0.77, "RPBE": 0.93, "range": "0.34 eV, 46% of their mean size (0.18 eV without RPBE)"}, "reaction_energy_eV": {"rev-vdW-DF2": -0.18, "r²SCAN+rVV10": -0.27, "optB88-vdW": -0.06, "RPBE": 0.13, "range": "0.40 eV, 250% of their mean size (0.21 eV without RPBE)", "signs": "differ, but only by RPBE's"}, "rates": {"about": "By transition-state theory, at kT/h over the highest in free energy of the top and the two sides, with no tunnelling, diffusion or count of equivalent paths. Where two fragments meet, a constant is per site, and is to be multiplied by both coverages. The adsorbate's atoms vibrate harmonically on a rigid slab, with imaginary modes and those under 50 cm⁻¹ raised to that, which understates the entropy of what is loosely bound.", "°C": [200, 300, 400], "forward": {"rev-vdW-DF2_zero_point_change_to_the_top_eV": -0.16, "rev-vdW-DF2_prefactor_over_the_top_at_300_°C_per_s": "1.3e+12", "log10_rate_constant_per_s": {"rev-vdW-DF2": [7.0, 7.9, 8.6], "r²SCAN+rVV10": [7.4, 8.3, 8.9], "optB88-vdW": [5.6, 6.8, 7.6], "RPBE": [3.9, 5.4, 6.4], "range": [3.5, 2.9, 2.5], "range_without_RPBE": [1.8, 1.5, 1.3]}}, "backward": {"rev-vdW-DF2_zero_point_change_to_the_top_eV": -0.01, "rev-vdW-DF2_prefactor_over_the_top_at_300_°C_per_s": "1.6e+13", "log10_rate_constant_per_s": {"rev-vdW-DF2": [4.5, 6.1, 7.2], "r²SCAN+rVV10": [4.0, 5.7, 6.8], "optB88-vdW": [4.4, 6.0, 7.1], "RPBE": [4.8, 6.3, 7.4], "range": [0.8, 0.6, 0.6], "range_without_RPBE": [0.5, 0.4, 0.4]}}}, "in_rev-vdW-DF2": {"apart": {"CH3NC(CH3)O*": "N to 1 Rh; O to 1 Rh", "CH3C(O)NCH2*": "C to 1 Rh; N to 2 Rh; O to 1 Rh", "H*": "H to 3 Rh"}, "along_the_path": {"before": {"eV_against_the_top_on_the_structures_mesh": -0.5, "parting_C1–H3_Å": 1.11, "bonded": "N to 2 Rh; O to 1 Rh"}, "top": {"eV_against_the_top_on_the_structures_mesh": 0.0, "parting_C1–H3_Å": 1.49, "bonded": "C to 1 Rh; H to 1 Rh; N to 2 Rh; O to 1 Rh"}, "after": {"eV_against_the_top_on_the_structures_mesh": -0.73, "parting_C1–H3_Å": 2.52, "bonded": "C to 1 Rh; H to 3 Rh; N to 2 Rh; O to 1 Rh"}}, "at_the_top": {"bonds_to_the_slab_Å": {"C1–Rh(s)": [2.22], "H3–Rh(s)": [1.63], "N5–Rh(s)": [2.15, 2.18], "O11–Rh(s)": [2.12]}, "own_bonds_Å": {"C1–N5": 1.45, "N5–C6": 1.37, "C6–C7": 1.5, "C6–O11": 1.26}, "bader_charge_e": -0.37, "bader_charges_e": {"C1": 0.21, "N5": -1.04, "C6": 1.25, "C7": 0.02, "O11": -1.08}, "work_function_eV": {"clean": 5.43, "with_it": 4.23}, "d_band_centre_of_the_bonded_atoms_when_clean_eV": -1.77, "largest_move_of_a_slab_atom_Å": 0.12, "wavenumbers_cm-1": "891i 49 136 138 146 171 229 252 274 315 487 536 589 601 785 840 981 1003 1071 1108 1182 1286 1345 1395 1405 1426 1489 1879 2913 2948 2989 3005 3069", "structure_Å": "C1 0.00 0.00 2.18; H2 0.75 -0.15 2.97; H3 0.88 -0.98 1.48; H4 -0.98 -0.37 2.52; N5 -0.02 1.38 1.72; C6 0.00 2.43 2.59; C7 0.03 2.20 4.07; H8 0.98 1.70 4.35; H9 -0.79 1.54 4.37; H10 -0.04 3.15 4.59; O11 -0.01 3.62 2.17; Rh(s) 0.01 -0.82 0.11; Rh(s) -1.35 1.57 0.04; Rh(s) 1.35 1.58 0.04; Rh(s) 0.00 3.92 0.07"}}, "run_times": ["a search for a fragment's poses with the learned potential PET-MAD (75 atoms): 679 s on 16 vCPUs (AMD EPYC).", "a search for a step's saddles with the learned potential PET-MAD (75 atoms): 649 s on 16 vCPUs (AMD EPYC).", "rev-vdW-DF2 search for a saddle and its ends in our DFT code, with the learned potential PET-MAD choosing the steps (75 atoms): 889 s on 16 vCPUs (Intel Xeon).", "rev-vdW-DF2 relaxation of a slab in our DFT code (64 atoms): 27 s on 16 vCPUs (AMD EPYC).", "rev-vdW-DF2 single point on a slab in our DFT code, with a search for lower electronic states, 3 runs (64 to 75 atoms): 18 to 349 s each on 16 vCPUs (AMD EPYC).", "r²SCAN+rVV10 single point on a slab in our DFT code, with a search for lower electronic states, 2 runs (64 to 75 atoms): 101 to 184 s each on 16 vCPUs (AMD EPYC).", "optB88-vdW single point on a slab in our DFT code, with a search for lower electronic states, 2 runs (64 to 75 atoms): 40 to 57 s each on 16 vCPUs (AMD EPYC).", "RPBE single point on a slab in our DFT code, with a search for lower electronic states, 2 runs (64 to 75 atoms): 29 to 42 s each on 16 vCPUs (AMD EPYC).", "searches for saddles and their ends with a learned potential, and not DFT (75 atoms): 17 s on one shared H100.", "rev-vdW-DF2 force constants of an adsorbate by finite differences in our DFT code, 2 runs (75 atoms): 461 to 503 s each on 16 vCPUs (AMD EPYC)."]}